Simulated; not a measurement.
{"formula": "SrIr4Ge6", "space_group": "I-42m", "property": "electric field gradients and quadrupole couplings", "method": {"name": "r²SCAN", "program": "dft", "known_error": "These runs use's own PAW data, which differ from the ground state's."}, "notes": ["The gradients are for atoms at rest. Vzz is the tensor's principal value of largest size. A coupling is the size of eQVzz/h, for the isotope's tabulated quadrupole moment Q (Stone, IAEA, INDC(NDS)-0833, 2021). A site's number counts its element's sites in the structure's order.", "Spin–orbit coupling is left out, which can move the gradients at and beside Ir. In our tests it moved some heavy elements' by next to nothing, and Bi's in Bi₂Se₃ by over half."], "caution": "Some of these results are doubtful; see the notes after them.", "values": {"sites": {"Sr": {"Vzz_1e21_V_per_m2": 9.79, "asymmetry": 0.0, "isotope": "87Sr", "quadrupole_coupling_size_MHz": 72.2, "highest_NQR_line_MHz": 12.0}, "Ir": {"Vzz_1e21_V_per_m2": 11.7, "asymmetry": 0.16, "Vzz_axis": "at right angles to c", "isotope": "191Ir", "quadrupole_coupling_size_MHz": 230, "highest_NQR_line_MHz": 115}, "Ge1": {"Vzz_1e21_V_per_m2": 18.8, "asymmetry": 0.15, "isotope": "73Ge", "quadrupole_coupling_size_MHz": 89.0, "highest_NQR_line_MHz": 14.8}, "Ge2": {"Vzz_1e21_V_per_m2": -15.6, "asymmetry": 0.07, "isotope": "73Ge", "quadrupole_coupling_size_MHz": 74.0, "highest_NQR_line_MHz": 12.3}}}, "structure": {"cell": {"a": 6.663, "c": 8.979}, "sites": [["Sr", "2a", 0, 0, 0], ["Ir", "8i", 0.1782, 0.1782, 0.4119], ["Ge", "4c", 0, 0.5, 0], ["Ge", "8i", 0.1718, 0.1718, 0.6954]], "relaxed_in": "r²SCAN", "starting_structure": "a calculated one from the Open Quantum Materials Database"}, "ground_state": {"method": "r²SCAN", "program": "dft", "energy_above_hull_meV_per_atom": 10, "magnetic_order": "none"}, "notes_on_the_results": {"notes": ["By Löwdin's projections in the DFT code, Ir's d orbitals hold 8.07 electrons, and dxy + dx²−y² − (dxz + dyz)/2 − dz² is +0.12, with z along the axis of Vzz. These counts move charge from anions to cations, so they compare only between sites with like neighbours, and to about 0.03 electron. A positive imbalance makes Vzz more positive, but uneven p orbitals, which aren't counted, often outweigh it.", "The gradient at Ir is less sure than the known error says.", "At Sr, Ge1 and Ge2, a coarser mesh of k-points may change the gradient by up to a quarter, or by 0.04 × 10²¹ V/m² where it is small."]}, "run_times": {"this_property": ["r²SCAN single point with electric field gradients (11 atoms, 10×10×10 k-mesh): 76 s on 4 vCPUs (Intel Xeon).", "r²SCAN single point with electric field gradients on a coarser k-mesh as a check (11 atoms, 432 k-points): 55 s on 4 vCPUs (Intel Xeon).", "r²SCAN single point (11 atoms, 432 k-points): 39 s on 4 vCPUs (AMD EPYC).", "Together these used 11 vCPU-minutes."]}}